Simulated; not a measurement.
{"formula": "CaSn2O3", "space_group": "Pnma", "property": "core-level shift in X-ray photoemission", "of": {"line": "Sn 3d", "reference": "white tin, in space group 141"}, "method": {"name": "r²SCAN without spin–orbit coupling, with a core electron taken out of one atom in a supercell of 96 atoms, and the valence electrons relaxed (ΔSCF). Our own script subtracts the reference crystal's result", "program": "VASP 6.6.1, with our DFT code and pydefect 0.10.1 for a charged supercell's images", "known_error": "In our tests on 16 lines of oxides with a gap, 11 shifts were 0.4 to 1.5 eV above the measured ones, by 1.1 on average, and the others, which were Ti's and those of the narrow-gap Bi₂O₂Se, were up to 0.8 below them."}, "notes": ["The hole leaves the supercell charged. The screening part includes a correction of +0.30 eV for its periodic images, with the electrons' permittivity of 5.4 to 5.8 that our DFT code gives in r²SCAN.", "Counted from the valence band's top, as the known error's measurements of such crystals are too, a shift tells as much of that top as of the atom's charge. Counted from the Fermi level, as most spectra are, the line would lie higher by up to that top's real distance from the conduction band. The top is r²SCAN's, whose error differs between kinds of state, so a small shift between two crystals with unlike tops may be the functional's.", "A positive shift is a higher binding energy than the reference's. The initial-state part is from the level's depth in the ground state, and the screening part is positive where the hole is screened less well than in the reference. Satellites, vibrations and surfaces are left out.", "The level's depth is from the crystal's own cell, and the screening part from two runs of the supercell with the same settings, with the hole and without. There the hole's atom is a species of its own, and the others may have softer PAW files.", "The reference was calculated at its measured structure.", "The remaining notes are on the crystal's structure and ground state.", "The gap in r²SCAN+rVV10 is typically 20 to 30% too narrow, by our tests."], "structure": {"cell": {"a": 5.722, "b": 13.943, "c": 5.387}, "sites": [["Ca", "4c", 0.2269, 0.25, 0.0368], ["Sn", "8d", 0.2339, 0.6029, 0.0032], ["O", "4c", 0.3175, 0.25, 0.6193], ["O", "8d", 0.0074, 0.6429, 0.7196]], "relaxed_in": "r²SCAN+rVV10", "starting_structure": "a calculated one from the Open Quantum Materials Database"}, "values": {"binding_energy_from_the_valence_band_top_eV": 485.21, "binding_energy_shift_eV": 0.31, "initial_state_part_eV": -1.16, "screening_part_eV": 1.47, "counted_from": "the valence band's top", "reference_counted_from": "the Fermi level"}, "ground_state": {"method": "r²SCAN+rVV10", "program": "our DFT code", "energy_above_hull_meV_per_atom": 114, "magnetic_order": "none"}, "run_times": {"this_property": ["Our DFT code, r²SCAN DFPT permittivity and Born charges with their ground state (24 atoms, 48 k-points, further k-points of its own for the field's response): 38 s on 16 vCPUs (AMD EPYC).", "pydefect, image-charge correction: 2 s on 4 vCPUs (AMD EPYC).", "Its runs, timed or not, include those on its reference."]}}